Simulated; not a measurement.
{"formula": "CrPt12Cu3", "space_group": "P4/mmm", "property": "Bader charges", "method": {"name": "r²SCAN, with Bader's analysis of the density", "program": "our DFT code", "known_error": "In our tests on over 100 crystals, our DFT code's and VASP's mean charges of an element differed by 0.01 e in the median, and by about 0.3 e at most, in perchlorates, where our DFT code's match a calculation with all the electrons."}, "notes": ["Sites are numbered by element in the order of the structure's list, and are given only where an element's atoms differ by 0.05 e or more.", "A Bader charge is not an oxidation state: in a salt it's usually smaller, and in an alloy it also counts how the atoms share the space.", "Our own script averages the atoms' charges, and gives any maximum of the density on a bond between two like atoms of a non-metal or metalloid to those atoms.", "Electrons between the atoms, as in an electride, count as an atom's unless the density has a maximum there.", "The values leave out spin–orbit coupling.", "The remaining notes are on the crystal's structure and ground state.", "r²SCAN puts the magnetic metals Cr, Fe and Co too low in energy beside many of their compounds, so one that has been made can seem unstable, most of all where that element is among its competing phases.", "r²SCAN can give a metal moments that are too large, or that the real one lacks, and can choose the wrong order."], "values": {"mean_charges_e": {"Cr": 1.22, "Pt": -0.23, "Cu": 0.5}, "charges_of_unlike_sites_e": {"Pt1": -0.37, "Pt2": -0.17, "Pt3": -0.18, "Pt4": -0.29, "Pt5": -0.17}, "mean_basin_volumes_Å3": {"Cr": 9.3, "Pt": 16.1, "Cu": 9.9}}, "structure": {"cell": {"a": 3.878, "c": 15.453}, "sites": [["Cr", "1a", 0, 0, 0], ["Pt", "1c", 0.5, 0.5, 0], ["Pt", "1d", 0.5, 0.5, 0.5], ["Pt", "2h", 0.5, 0.5, 0.251], ["Pt", "4i", 0, 0.5, 0.1258], ["Pt", "4i", 0, 0.5, 0.3756], ["Cu", "1b", 0, 0, 0.5], ["Cu", "2g", 0, 0, 0.2519]], "relaxed_in": "r²SCAN", "starting_structure": "a calculated one from the Alexandria database"}, "ground_state": {"method": "r²SCAN", "program": "our DFT code", "energy_above_hull_meV_per_atom": 3, "magnetic_order": "antiferromagnetic"}, "run_times": {"this_property": ["Our DFT code, r²SCAN single point with Bader charges (32 atoms, 324 k-points, spin-polarised): 2.7 min on 16 vCPUs (Intel Xeon)."]}}